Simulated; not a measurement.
{"formula": "Rb2PbSnBr6", "space_group": "P2_1/c", "property": "Bader charges", "method": {"name": "r²SCAN+rVV10, with Bader's analysis of the density", "program": "our DFT code", "known_error": "In our tests on over 100 crystals, our DFT code's and VASP's mean charges of an element differed by 0.01 e in the median, and by about 0.3 e at most, in perchlorates, where our DFT code's match a calculation with all the electrons."}, "notes": ["A Bader charge is not an oxidation state: in a salt it's usually smaller, and in an alloy it also counts how the atoms share the space.", "Our own script averages the atoms' charges, and gives any maximum of the density on a bond between two like atoms of a non-metal or metalloid to those atoms.", "The values leave out spin–orbit coupling.", "The remaining notes are on the crystal's structure and ground state.", "Without spin–orbit coupling, the gap in r²SCAN+rVV10 of a compound of Pb, Bi or Po can be far wider than the real one, as it is in PbTe and Bi₂Te₃.", "With spin–orbit coupling a gap in r²SCAN+rVV10 is usually too narrow, so it needn't be nearer the real one than the gap without."], "values": {"mean_charges_e": {"Rb": 0.86, "Pb": 1.18, "Sn": 1.21, "Br": -0.68}, "mean_basin_volumes_Å3": {"Rb": 29.2, "Pb": 25.0, "Sn": 22.9, "Br": 42.2}}, "structure": {"cell": {"a": 7.617, "b": 8.383, "c": 13.655, "beta": 123.76}, "sites": [["Rb", "4e", 0.2874, 0.0904, 0.7506], ["Pb", "2a", 0, 0, 0], ["Sn", "2d", 0.5, 0, 0.5], ["Br", "4e", 0.1463, 0.0236, 0.2527], ["Br", "4e", 0.2324, 0.6884, 0.0512], ["Br", "4e", 0.3754, 0.1932, 0.0518]], "relaxed_in": "r²SCAN+rVV10", "starting_structure": "a calculated one from the Alexandria database"}, "ground_state": {"method": "r²SCAN+rVV10", "program": "our DFT code", "energy_above_hull_meV_per_atom": 25, "magnetic_order": "none"}, "run_times": {"this_property": ["Our DFT code, r²SCAN+rVV10 single point with Bader charges (20 atoms, 60 k-points): 19 s on 16 vCPUs (Intel Xeon)."]}}